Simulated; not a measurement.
{"formula": "BN", "space_group": "Fmm2", "property": "point defect", "of": {"defect": "B vacancy"}, "method": {"name": "r²SCAN+rVV10 supercell at one k-point, searched from several starting structures in PBEsol, corrected for its size, and set against HSE06's band edges", "program": "VASP 6.6.1, with our DFT code for the band edges and the permittivity, and pydefect 0.10.1 for the correction", "known_error": "This sort of defect wasn't checked systematically, but donors' levels deeper than 0.1 eV were 0.4 eV from measured ones on average, and anion vacancies' 0.6 eV; formation energies were 0.5 eV off for Schottky and Frenkel pairs, nearly all in halides, and a like calculation of neutral oxygen vacancies was 0.8 eV off."}, "notes": ["Charges from +3 to −3 were calculated, in a supercell of 96 atoms whose images lie 10.0 Å apart. There, at one mean-value k-point, away from Γ, VASP relaxed 36 defect structures with PBEsol, and then, with r²SCAN+rVV10, the best at each charge that the defect held. A relaxation stops, often at its first step in the second functional, once it is predicted to gain under 4 meV more in the first or 8 meV in the second, and that gain is counted. One that runs out of steps may have up to 50 meV left. The size correction (after Kumagai and Oba) uses a static permittivity of 3.0 to 6.3 by axis.", "Each charge's spin was chosen at a k-point that splits degenerate levels, and in PBEsol unless another came close there, so a higher one may be the true one. Only the nearest neighbours are listed, so longer bonds may be left out.", "The remaining notes are on the crystal's structure and ground state.", "The gap in r²SCAN+rVV10 is typically 20 to 30% too narrow, by our tests."], "caution": "Some of these results are doubtful; see the notes after them.", "values": {"stable_charges": null, "transition_levels": null, "formation_energy_with_fermi_level_at_valence_band_top_eV": null, "formation_energy_with_fermi_level_in_mid_gap_eV": null}, "structure": {"cell": {"a": 2.502, "b": 6.587, "c": 4.327}, "sites": [["B", "4a", 0, 0, 0], ["N", "4a", 0, 0, 0.3335]], "relaxed_in": "r²SCAN+rVV10", "starting_structure": "a calculated one from the Materials Project"}, "ground_state": {"method": "r²SCAN+rVV10", "program": "our DFT code", "energy_above_hull_meV_per_atom": 0, "magnetic_order": "none"}, "notes_on_the_results": {"notes": ["The band edges are HSE06's, by our DFT code, 4.7 eV apart. Aligned by the mean electrostatic potential, HSE06's valence-band top lies 0.53 eV below r²SCAN+rVV10's, and its conduction-band bottom 0.25 eV above r²SCAN+rVV10's, whose gap is 3.90 eV with the supercell's settings. Unless it is said below, a deep level stays put while those edges move, so its depth changes by that edge's shift.", "The defect's levels aren't settled, since at a charge of +3, −2 and −3 the whole cell rearranged. Started from the same rearrangement, the perfect supercell falls by 0.18 eV in PBEsol, so at the search's rough settings the crystal itself isn't stable.", "The study goes on without counting those runs of the defect, so none of the numbers below is settled. That leaves no calculated state at a charge of +3, −2 and −3, though one there may be stable. It may lie far lower, so any formation energy below may be far too high, and any charge beyond those that were calculated is a guess. As the Fermi level rises through the gap, the defect's charge goes from +1 to 0, then −1. (+1/0) lies 1.12 eV above the valence-band top and 3.56 eV below the conduction-band bottom. (0/−1) lies 1.35 eV above the valence-band top and 3.33 eV below the conduction-band bottom.", "At a charge of −1, with two unpaired electrons and 84% of the atoms' spin on three N, its 3 nearest N (at first 1.44 Å away) move about 0.05 Å outwards. At a charge of 0, with one unpaired electron and 82% of the atoms' spin on three N, its 3 nearest N (at first 1.44 Å away) move about 0.15 Å outwards. At a charge of +1, one N atom nearby moves 1.7 Å, into the empty site, and then has 2 N at 1.31 Å.", "Formation energy, not settled: 7.34 eV with the Fermi level in mid-gap (7.20 eV at the valence-band top and 5.00 eV at the conduction-band bottom), under the conditions of growth that favour the defect most, with a chemical potential, counted from the element at 0 K, of −1.78 eV for B, in equilibrium with N₂ gas at 1000 K and 1 bar. Under the conditions that favour it least, it costs 1.78 eV more.", "At a charge of 0 the defect can capture an electron from the conduction-band bottom, which frees 3.33 eV. Its luminescence isn't settled, since its levels aren't, so these numbers are only for information. The atoms then move, by 0.8 amu^½ Å in mass-weighted distance, and give 0.36 eV to phonons, so the emission peaks at 2.96 eV. Of that relaxation, 0.13 eV is the correction for the cell's size, mostly for the ions' polarisation beyond it. The motion and its forces are only those within the cell. By the forces that set off that motion, the phonons' mean energy is 128 meV, and so the Huang–Rhys factor is 2.8. That makes the band 0.51 eV wide at half its height in the cold, and 0.51 eV at 300 K. The two states' parabolas cross 6.1 eV up, which is the classical barrier to capture without light. Any error in HSE06's gap passes into these energies.", "At a charge of +3, +2, 0, −1, −2 and −3 at least one starting structure didn't settle, or rearranged the whole cell, and is left out. At a charge of −1 or above, the vacancy's holes can bond the anions around it in many ways. So further starting structures brought those anions together, or moved one towards the empty site. The most promising new structures, if any, were also relaxed in r²SCAN+rVV10, and count where it finds them clearly lower. A still lower one isn't ruled out.", "These further numbers aren't settled. States at a charge of +3, −2 and −3 aren't counted, since the whole cell rearranged. If they are counted, then by r²SCAN+rVV10's own states, at +3, +1, 0, −1, −2 and −3, (−1/−2) lies 1.27 eV below the conduction-band bottom, (−2/−3) lies 0.06 eV below the conduction-band bottom and the uncounted state at a charge of +3 misses being stable by 0.34 eV. A rearranged cell's energy may include the 0.18 eV that the perfect supercell gains too."]}, "run_times": {"this_property": ["Our DFT code, r²SCAN single point, 2 runs (2 atoms): 4 s (480 k-points) and 6 s (1,920 k-points) on 4 vCPUs (AMD EPYC).", "Our DFT code, r²SCAN single point with band energies, 3 runs (2 atoms): from 5 s (480 k-points, bands at 18 k-points) to 7 s (480 k-points, bands at 499 k-points) on 4 vCPUs (AMD EPYC), summing to 18 s.", "Our DFT code, HSE06 single point with band energies (2 atoms, 360 k-points, bands at 2 k-points): 6 s on 16 vCPUs (AMD EPYC).", "Our DFT code, r²SCAN DFPT Γ-point phonons, permittivity and Born charges with their ground state (2 atoms, 480 k-points, further k-points of its own for the field's response): 9 s on 4 vCPUs (AMD EPYC).", "pydefect, finite-size charge corrections, 38 runs: 2 to 3 s each on 4 vCPUs, summing to 81 s.", "Its runs, timed or not, include those on the perfect crystal, and any on an element, but not those behind its hull of competing phases."]}}